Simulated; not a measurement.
{"formula": "YRuO4", "space_group": "P2_1/c", "property": "electric field gradients and quadrupole couplings", "method": {"name": "r²SCAN", "program": "dft", "known_error": "In our tests on 74 crystals, none a known magnet or with a U, 83 quadrupole couplings lay typically 10% from the measured ones, but small ones can be far off, and in four salts with nearly degenerate d orbitals Fe's Mössbauer splittings were mostly 1.6 to 3 times too large."}, "notes": ["The gradients are for atoms at rest. Vzz is the tensor's principal value of largest size. A coupling is the size of eQVzz/h, for the isotope's tabulated quadrupole moment Q (Stone, IAEA, INDC(NDS)-0833, 2021). A site's number counts its element's sites in the structure's order.", "The gradients are those of the magnetic state, whose order, uneven filling of the orbitals or slight distortion can give a site a gradient or an asymmetry that the structure's symmetry forbids. Where it makes a site's atoms differ, the largest is given. An NQR line leaves out the hyperfine field of that order, which would split it.", "The remaining notes are on the crystal's structure and ground state.", "r²SCAN can choose the wrong magnetic order, or give one to a crystal that really has none."], "caution": "The crystal's structure or ground state is in some doubt; see the notes after the results.", "values": {"sites": {"Y": {"Vzz_1e21_V_per_m2": 7.91, "asymmetry": 0.4}, "Ru": {"Vzz_1e21_V_per_m2": 3.28, "asymmetry": 0.31, "isotope": "101Ru", "quadrupole_coupling_size_MHz": 36.5, "highest_NQR_line_MHz": 10.7}, "O1": {"Vzz_1e21_V_per_m2": 7.0, "asymmetry": 0.31, "Vzz_axis": "towards a neighbouring Ru", "isotope": "17O", "quadrupole_coupling_size_MHz": 4.33, "highest_NQR_line_MHz": 1.28}, "O2": {"Vzz_1e21_V_per_m2": 7.06, "asymmetry": 0.2, "Vzz_axis": "towards a neighbouring Ru", "isotope": "17O", "quadrupole_coupling_size_MHz": 4.37, "highest_NQR_line_MHz": 1.3}, "O3": {"Vzz_1e21_V_per_m2": 8.95, "asymmetry": 0.24, "Vzz_axis": "along c", "isotope": "17O", "quadrupole_coupling_size_MHz": 5.54, "highest_NQR_line_MHz": 1.64}, "O4": {"Vzz_1e21_V_per_m2": 6.83, "asymmetry": 0.13, "Vzz_axis": "at 21° to its shortest bond (to Ru)", "isotope": "17O", "quadrupole_coupling_size_MHz": 4.23, "highest_NQR_line_MHz": 1.26}}}, "structure": {"cell": {"a": 7.444, "b": 5.297, "c": 7.377, "beta": 99.27}, "sites": [["Y", "4e", 0.1546, 0.218, 0.3945], ["Ru", "4e", 0.3365, 0.7286, 0.1975], ["O", "4e", 0.1113, 0.5184, 0.1746], ["O", "4e", 0.1833, 0.0046, 0.1221], ["O", "4e", 0.3309, 0.6351, 0.9436], ["O", "4e", 0.4373, 0.0997, 0.8017]], "relaxed_in": "r²SCAN", "starting_structure": "a calculated one from the Alexandria database"}, "ground_state": {"method": "r²SCAN", "program": "dft", "energy_above_hull_meV_per_atom": 0, "magnetic_order": "antiferromagnetic"}, "notes_on_the_results": {"notes": ["By Löwdin's projections, O1's p orbital along the axis of Vzz holds 1.56 electrons, and the two across it 1.71 each on average; O2's p orbital along the axis of Vzz holds 1.52 electrons, and the two across it 1.70 each on average; O3's p orbital along the axis of Vzz holds 1.50 electrons, and the two across it 1.70 each on average. These counts move charge from anions to cations, so they compare only between sites with like neighbours, and to about 0.03 electron. In our tests an imbalance of under 0.2 electron followed the gradient poorly.", "The remaining notes are on the crystal's structure and ground state.", "Without a U, the gap in r²SCAN of a compound with moments on an open d shell can be several times too narrow.", "The ground state leaves out spin–orbit coupling, which is strong on Ru, and can change or remove the moments, and with them the order and any gap."]}, "run_times": {"this_property": ["r²SCAN single point with electric field gradients (48 atoms, 64 k-points, spin-polarised): 46 s on 16 vCPUs (AMD EPYC).", "r²SCAN single point (48 atoms, 64 k-points, spin-polarised): 57 s on 16 vCPUs (AMD EPYC).", "Together these used 27 vCPU-minutes."]}}